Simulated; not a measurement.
{"formula": "PbCN2", "space_group": "Pnma", "property": "phonon spectrum", "method": {"name": "harmonic phonons by finite displacements in r²SCAN+rVV10", "program": "The DFT code for the forces and phonopy 4.13 for the interpolation, with our own scripts for the force constants and sums", "known_error": "In our tests of r²SCAN on insulators without moments, the highest optical frequency at Γ, without any longitudinal shift, was typically 1.3% from the measured one (91 crystals) and the entropy at 298 K 1.2% (62), with nine in ten within about 6 and 4%, but one soft polar mode was 30% too low."}, "notes": ["The force constants are from frozen waves at 8 distinct wavevectors, on a superlattice that is at least 7 Å across.", "The LO–TO splitting is from Born charges and ε∞ found by perturbation theory with r²SCAN.", "The optical frequencies at Γ are without the shift of the longitudinal modes.", "The sums over the modes are given whether or not the crystal survives to each temperature, and leave out anharmonicity and thermal expansion.", "An instability between the calculated wavevectors could be missed, as could a weak one to a uniform strain.", "The Debye temperature is that of a Debye spectrum with the same mean frequency, and can lie far from the usual one, which rests on the sound waves.", "The dispersion's lines are in the reciprocal axes of the conventional cell, and run from Γ up to the wave that doubles the primitive cell. A point with * is interpolated, which is least sure for the lowest branches, and can make a real mode imaginary. At ζ = 0 the longitudinal modes have their shift for that direction. On a superlattice under 10 Å across, a low mode with * can be off by half or more, as one was in our test of HfVGe. Here the interpolation may well make the lowest modes too soft.", "Wavevectors q are in the reciprocal axes of the conventional cell.", "The vibrations are calculated without spin–orbit coupling, which can shift them with such heavy atoms.", "The remaining notes are on the crystal's structure and ground state.", "With spin–orbit coupling a gap in r²SCAN+rVV10 is usually too narrow, so it needn't be nearer the real one than the gap without."], "caution": "Some of these results are doubtful; see the notes after them.", "values": {"has_imaginary_modes": false, "highest_frequency_cm-1": 2164, "optical_frequencies_at_gamma_cm-1": [16, 29, 33, 40, 51, 54, 65, 83, 98, 106, 108, 110, 114, 117, 150, 157, 173, 176, 183, 186, 201, 247, 248, 255, 260, 303, 309, 355, 365, 635, 636, 640, 640, 646, 651, 656, 657, 1291, 1292, 1300, 1300, 1959, 1979, 1989, 2012], "highest_longitudinal_frequency_at_gamma_cm-1": 2164, "frequencies_at_zone_boundary_cm-1": {"q = (0, 0, 1/2)": [13, 13, 19, 19, 35, 35, 37, 37, 61, 61, 93, 93, 102, 102, 113, 113, 149, 149, 163, 163, 186, 186, 206, 206, 247, 247, 258, 258, 306, 306, 374, 374, 635, 635, 640, 640, 651, 651, 656, 656, 1292, 1292, 1300, 1300, 1972, 1972, 2019, 2019], "q = (1/2, 0, 0)": [23, 23, 38, 38, 39, 39, 64, 64, 100, 100, 115, 115, 126, 126, 140, 140, 147, 147, 182, 182, 212, 212, 216, 216, 221, 221, 269, 269, 292, 292, 331, 331, 637, 637, 642, 642, 647, 647, 656, 656, 1293, 1293, 1295, 1295, 2027, 2027, 2136, 2136], "q = (1/2, 0, 1/2)": [23, 23, 38, 38, 39, 39, 64, 64, 107, 107, 108, 108, 121, 121, 140, 140, 150, 150, 181, 181, 213, 213, 218, 218, 219, 219, 269, 269, 298, 298, 324, 324, 637, 637, 642, 642, 647, 647, 656, 656, 1293, 1293, 1295, 1295, 2028, 2028, 2136, 2136], "q = (1/2, 1/2, 1/2)": [46, 46, 46, 46, 62, 62, 62, 62, 82, 82, 82, 82, 86, 86, 86, 86, 147, 147, 147, 147, 179, 179, 179, 179, 281, 281, 281, 281, 336, 336, 336, 336, 640, 640, 640, 640, 653, 653, 653, 653, 1294, 1294, 1294, 1294, 1985, 1985, 1985, 1985], "q = (1/2, 1/2, 0)": [46, 46, 46, 46, 67, 67, 67, 67, 75, 75, 75, 75, 88, 88, 88, 88, 146, 146, 146, 146, 179, 179, 179, 179, 281, 281, 281, 281, 336, 336, 336, 336, 640, 640, 640, 640, 653, 653, 653, 653, 1294, 1294, 1294, 1294, 1985, 1985, 1985, 1985], "q = (0, 1/2, 0)": [53, 53, 58, 58, 64, 64, 67, 67, 86, 86, 93, 93, 110, 110, 130, 130, 166, 166, 174, 174, 211, 211, 215, 215, 249, 249, 250, 250, 288, 288, 319, 319, 642, 642, 642, 642, 653, 653, 653, 653, 1292, 1292, 1294, 1294, 2008, 2008, 2016, 2016], "q = (0, 1/2, 1/2)": [53, 53, 58, 58, 64, 64, 67, 67, 88, 88, 92, 92, 110, 110, 132, 132, 167, 167, 172, 172, 208, 208, 216, 216, 247, 247, 252, 252, 291, 291, 317, 317, 642, 642, 643, 643, 652, 652, 654, 654, 1292, 1292, 1294, 1294, 2006, 2006, 2018, 2018]}, "dispersion_cm-1": {"(ζ, 0, 0)": {"ζ = 0": [0, 0, 0, 16, 29, 33, 40, 51, 54, 65, 83, 98, 106, 108, 114, 117, 148, 150, 157, 173, 176, 186, 201, 247, 248, 255, 260, 279, 303, 309, 355, 368, 635, 636, 640, 640, 646, 653, 656, 657, 1291, 1294, 1300, 1300, 1959, 1979, 1989, 2164], "ζ = 1/4*": [19, 20, 23, 33, 35, 40, 51, 58, 80, 88, 104, 106, 109, 115, 126, 134, 140, 149, 162, 182, 205, 210, 232, 235, 239, 241, 241, 273, 286, 309, 339, 346, 636, 637, 641, 641, 647, 648, 656, 657, 1291, 1293, 1297, 1301, 1992, 1999, 2070, 2158], "ζ = 1/2": [23, 23, 38, 38, 39, 39, 64, 64, 100, 100, 115, 115, 126, 126, 140, 140, 147, 147, 182, 182, 212, 212, 216, 216, 221, 221, 269, 269, 292, 292, 331, 331, 637, 637, 642, 642, 647, 647, 656, 656, 1293, 1293, 1295, 1295, 2027, 2027, 2136, 2136]}, "(0, ζ, 0)": {"ζ = 0": [0, 0, 0, 16, 29, 33, 40, 51, 54, 65, 98, 106, 108, 110, 114, 117, 150, 157, 173, 176, 183, 186, 201, 247, 248, 250, 260, 290, 303, 309, 355, 365, 636, 639, 640, 640, 646, 651, 656, 657, 1291, 1292, 1300, 1300, 1959, 1979, 1989, 2012], "ζ = 1/4*": [35, 39, 48, 52, 54, 55, 65, 70, 75, 88, 105, 106, 115, 126, 127, 128, 176, 177, 194, 200, 201, 202, 208, 221, 229, 231, 231, 265, 290, 313, 324, 343, 639, 641, 641, 641, 649, 651, 654, 656, 1290, 1292, 1297, 1298, 1979, 1997, 2000, 2010], "ζ = 1/2": [53, 53, 58, 58, 64, 64, 67, 67, 86, 86, 93, 93, 110, 110, 130, 130, 166, 166, 174, 174, 211, 211, 215, 215, 249, 249, 250, 250, 288, 288, 319, 319, 642, 642, 642, 642, 653, 653, 653, 653, 1292, 1292, 1294, 1294, 2008, 2008, 2016, 2016]}, "(0, 0, ζ)": {"ζ = 0": [0, 0, 0, 16, 30, 33, 40, 51, 54, 65, 83, 98, 106, 108, 110, 114, 145, 150, 157, 173, 183, 186, 201, 212, 247, 248, 255, 260, 303, 309, 365, 384, 635, 636, 640, 640, 651, 651, 656, 657, 1292, 1292, 1300, 1300, 1959, 1989, 2012, 2023], "ζ = 1/4*": [8, 10, 15, 18, 27, 34, 39, 47, 57, 64, 86, 99, 102, 105, 112, 114, 146, 154, 154, 170, 185, 186, 202, 210, 247, 248, 256, 260, 304, 308, 368, 381, 635, 636, 640, 640, 651, 651, 656, 656, 1292, 1292, 1300, 1300, 1962, 1983, 2015, 2022], "ζ = 1/2": [13, 13, 19, 19, 35, 35, 37, 37, 61, 61, 93, 93, 102, 102, 113, 113, 149, 149, 163, 163, 186, 186, 206, 206, 247, 247, 258, 258, 306, 306, 374, 374, 635, 635, 640, 640, 651, 651, 656, 656, 1292, 1292, 1300, 1300, 1972, 1972, 2019, 2019]}}, "density_of_states": {"bin_width_cm-1": 200, "percent_of_modes": [44, 23, 0, 17, 0, 0, 8, 0, 0, 3, 5]}, "mean_frequency_cm-1": 489, "mean_frequency_by_element_cm-1": {"Pb": 74, "C": 830, "N": 526}, "debye_temperature_of_the_mean_frequency_K": 937, "widest_gap_cm-1": 658, "branch_groups": [{"branches": 32, "range_cm-1": [0, 384], "kinetic_energy_percent": {"N": 50, "Pb": 37, "C": 12}}, {"branches": 8, "range_cm-1": [635, 657], "kinetic_energy_percent": {"C": 65, "N": 35}}, {"branches": 4, "range_cm-1": [1290, 1301], "kinetic_energy_percent": {"N": 99}}, {"branches": 4, "range_cm-1": [1959, 2164], "kinetic_energy_percent": {"C": 71, "N": 29}}], "zero_point_energy_meV_per_atom": 90.9, "vibrational_free_energy_meV_per_atom": {"50 K": 90, "100 K": 86, "200 K": 71, "298 K": 47, "600 K": -57, "1000 K": -247}, "vibrational_entropy_J_per_K_mol_atoms": {"50 K": 4.2, "100 K": 10.2, "200 K": 19.4, "298 K": 26.0, "600 K": 39.7, "1000 K": 51.0}, "isochoric_heat_capacity_J_per_K_mol_atoms": {"50 K": 6.2, "100 K": 11.0, "200 K": 15.5, "298 K": 17.8, "600 K": 21.2, "1000 K": 23.0}, "isochoric_specific_heat_at_298_K_J_per_g_K": 0.287, "mean_on_site_force_constant_N_per_m": {"Pb": 93, "C": 827, "N": 457}, "rms_displacement_along_one_axis_at_298_K_Å": null, "rms_displacement_along_one_axis_at_0_K_Å": null, "rms_displacement_by_axis_at_298_K_Å": null}, "structure": {"cell": {"a": 5.535, "b": 3.83, "c": 11.714}, "sites": [["Pb", "4c", 0.1097, 0.25, 0.1378], ["C", "4c", 0.3814, 0.25, 0.9005], ["N", "4c", 0.0812, 0.25, 0.6425], ["N", "4c", 0.1723, 0.25, 0.9392]], "relaxed_in": "r²SCAN+rVV10", "starting_structure": "a calculated one from the Materials Project"}, "ground_state": {"method": "r²SCAN+rVV10", "program": "dft", "energy_above_hull_meV_per_atom": 53, "magnetic_order": "none"}, "notes_on_the_results": {"notes": ["No mode is imaginary at the wavevectors that were calculated. Between them the interpolation dips to 6i cm⁻¹ in a few modes, which is probably its own error. Calculated directly at q = (1/8, 0, 1/4), where it gave 5i, the lowest mode is 12 cm⁻¹.", "The zone's boundary is listed only where a wave doubles the cell. The softest mode there has 93% of its kinetic energy on Pb, and moves the atoms mostly along b. Pb moves furthest.", "The displacements are unsettled and may be far off, and the sums at 50 to 200 K are less sure than the rest, since they rest on the longest waves, which the interpolation makes too soft.", "The remaining notes are on the crystal's structure and ground state.", "Spin–orbit coupling narrows the gap in r²SCAN+rVV10 little, if at all. In our tests on such compounds of Pb, Bi or Po, that gap was typically 20 to 30% narrower than HSE06's, which may itself be too wide."]}, "run_times": {"this_property": ["r²SCAN+rVV10 single point, 2 runs (16 atoms): 16 s (96 k-points) and 22 s (128 k-points) on 4 vCPUs (AMD EPYC).", "r²SCAN+rVV10 single point, 80 runs: from 8 s (16 atoms, 96 k-points) to 1.8 min (128 atoms, 16 k-points) on 16 vCPUs (AMD EPYC), summing to 45 min.", "r²SCAN DFPT permittivity and Born charges with their ground state (16 atoms, 64 k-points, further k-points of its own for the field's response): 19 s on 16 vCPUs (AMD EPYC).", "phonopy, phonon spectrum and thermal properties from given force constants (16 atoms): 3 s on 4 vCPUs (AMD EPYC).", "phonopy, phonon density of states from given force constants (16 atoms): 2 s on 4 vCPUs (AMD EPYC).", "phonopy, phonon dispersion from given force constants (16 atoms): 2 s on 4 vCPUs (AMD EPYC).", "Together these used 12 vCPU-hours."]}}